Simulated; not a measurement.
{"formula": "Cu2HgIn2S5", "space_group": "Cm", "property": "point defect", "of": {"defect": "Cu vacancy", "site": ["Cu", "2a", 0.1904, 0, 0.1943]}, "method": {"name": "r²SCAN supercell at one k-point, searched from several starting structures in PBEsol, corrected for its size, and set against HSE06's band edges", "program": "VASP 6.6.1, with our DFT code for the band edges and the permittivity, and pydefect 0.10.1 for the correction", "known_error": "This sort of defect wasn't checked systematically, but donors' levels deeper than 0.1 eV were 0.4 eV from measured ones on average, and anion vacancies' 0.6 eV; formation energies were 0.5 eV off for Schottky and Frenkel pairs, nearly all in halides, and a like calculation of neutral oxygen vacancies was 0.8 eV off; those tests had no host whose gap r²SCAN closes."}, "notes": ["The remaining notes are on the crystal's structure and ground state.", "r²SCAN puts Cu's and Ag's filled d levels too high, so such a compound's gap is typically 0.6 to 1.1 eV too narrow, and can close."], "caution": "Some of these results are doubtful; see the notes after them.", "structure": {"cell": {"a": 20.693, "b": 3.966, "c": 5.594, "beta": 105.4}, "sites": [["Cu", "2a", 0, 0, 0], ["Cu", "2a", 0.1904, 0, 0.1943], ["Hg", "2a", 0.4031, 0, 0.4162], ["In", "2a", 0.5949, 0, 0.6054], ["In", "2a", 0.7924, 0, 0.8068], ["S", "2a", 0.0946, 0, 0.3321], ["S", "2a", 0.2857, 0, 0.526], ["S", "2a", 0.4997, 0, 0.7936], ["S", "2a", 0.6939, 0, 0.9818], ["S", "2a", 0.9012, 0, 0.1216]], "relaxed_in": "r²SCAN", "starting_structure": "a calculated one, made by putting other elements into a structure from the Materials Project or the Crystallography Open Database and relaxing it with the learned potential PET-OMat"}, "values": {"host_band_gap_eV": 0.74, "stable_charges": [0, -1], "transition_levels": [{"charges": "0/-1", "above_valence_band_eV": 0.03, "below_conduction_band_eV": 0.72, "kind": "shallow acceptor"}], "formation_energy_with_fermi_level_at_valence_band_top_eV": {"0": 0.72, "-1": 0.75}, "formation_energy_with_fermi_level_in_mid_gap_eV": 0.37, "growth_for_these_energies": {"favours_the_defect": "most", "chemical_potentials_from_elements_at_0_K_eV": {"Cu": -0.45}, "in_equilibrium_with": ["the phases into which the crystal would decompose, in its place", "solid HgS from the Materials Project", "solid CuInS₂ from the Materials Project", "solid Cu₂InS₃ from Alexandria", "solid HgIn₂S₄ from the Materials Project"]}, "opposite_growth": {"chemical_potentials_from_elements_at_0_K_eV": {"Cu": -0.17}, "in_equilibrium_with": ["the phases into which the crystal would decompose, in its place", "elemental Hg", "solid HgS from the Materials Project", "solid CuInS₂ from the Materials Project", "solid Cu₂InS₃ from Alexandria"], "adds_to_formation_energy_eV": 0.29}}, "ground_state": {"method": "r²SCAN", "program": "our DFT code", "energy_above_hull_meV_per_atom": 13, "magnetic_order": "none"}, "notes_on_the_results": {"notes": ["Charges from +1 to −1 were calculated, in a supercell of 50 atoms whose images lie 9.7 Å apart. There, at one mean-value k-point, away from Γ, VASP relaxed seven defect structures with PBEsol, and then, with r²SCAN, the best at each charge that the defect held. A relaxation stops, often at its first step in the second functional, once it is predicted to gain under 4 meV more in the first or 8 meV in the second, and that gain is counted. One that runs out of steps may have up to 50 meV left. The size correction (after Kumagai and Oba) uses a static permittivity of 13.9 to 15.8 by axis, from our DFT code's perturbation theory with r²SCAN. That functional gives this crystal next to no gap, so the permittivity is a rough one, from a coarse k-mesh that avoids the points of high symmetry. Of two sites it is on the one that is lowest at a charge of −1, by 0.20 eV in PBEsol. Its other charges were started only there, and on another site its levels may differ.", "Aligned by the mean electrostatic potential, HSE06's valence-band top lies 0.61 eV below r²SCAN's, and its conduction-band bottom 0.13 eV above r²SCAN's, whose gap is 0.00 eV with the supercell's settings. Since its bands meet or nearly do, r²SCAN's edges needn't be the same states as HSE06's, so whatever rests on them is rough. Spin–orbit coupling is left out, and may narrow that gap by up to a few tenths of an eV. Unless it is said below, a deep level stays put while those edges move, so its depth changes by that edge's shift.", "The level (0/−1) is shallow: no deeper state of its hole was found by a search that began in PBEsol, and a hydrogen-like model with a calculated band mass of 0.43 free-electron masses binds it by roughly 0.027 eV.", "At a charge of −1, its 4 nearest S (at first 2.32 Å away) move by under 0.05 Å on average.", "These energies put the crystal 13 meV per atom above its competing phases of other formulas, which is within the functional's error, so it is taken as level with them, which narrows the chemical potentials' range or fixes them.", "With so narrow a gap in r²SCAN the bands are far from parabolic, so the band mass is rough, and so is a shallow level's depth."]}, "run_times": {"this_property": ["Our DFT code, r²SCAN single point (10 atoms, 40 k-points): 10 s on 4 vCPUs (AMD EPYC).", "Our DFT code, HSE06 single point with band energies, 2 runs (10 atoms, 100 k-points): 4.4 min (bands at 1 k-point) and 7.2 min (bands at 5 k-points) on 16 vCPUs (AMD EPYC).", "Our DFT code, HSE06 single point (10 atoms, 100 k-points): 3.1 min on 16 vCPUs (AMD EPYC).", "Our DFT code, r²SCAN single point with band energies (10 atoms, 100 k-points, bands at 4 k-points): 22 s on 4 vCPUs (AMD EPYC).", "Our DFT code, r²SCAN DFPT permittivity and Born charges with their ground state (10 atoms, 48 k-points): 2.5 min on 16 vCPUs (AMD EPYC).", "Our DFT code, r²SCAN DFPT Γ-point phonons with their ground state (10 atoms, 48 k-points): 17 min on 16 vCPUs (AMD EPYC).", "pydefect, finite-size charge corrections, 6 runs: 2 to 3 s each on 4 vCPUs (AMD EPYC), summing to 14 s.", "Its runs, timed or not, include those on the perfect crystal, and any on an element, but not those behind its hull of competing phases."]}}